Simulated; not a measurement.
{"material": "perovskite BaTiO₃ with 6 Ca for Ba and 6 Zr for Ti in 8 formula units, with its cations in a quasi-random order, stress-free", "wanted": "its permittivity, soft modes and gap, as a capacitor's dielectric", "series": ["perovskite ATiO₃ with 6 Ca for A and 6 Zr for Ti in 8 formula units, with its cations in a quasi-random order, stress-free: A changes", "perovskite BaTiO₃ with 6 M for Ba and 6 Zr for Ti in 8 formula units, with its cations in a quasi-random order, stress-free: M changes", "perovskite BaTiO₃ with n times 1 Ca for Ba and 1 Zr for Ti, with its cations in a quasi-random order, stress-free: the share changes", "perovskite BaTiO₃ with 6 Ca for Ba and 6 M for Ti in 8 formula units, with its cations in a quasi-random order, stress-free: M changes", "perovskite BaTiO₃ with 6 Ca for Ba in 8 formula units, made neutral, with its cations in a quasi-random order, stress-free: what makes it neutral changes"], "method": "Plane-wave PAW DFT in VASP 6.6.1 (a patched build, r10), at 0 K and without spin, in a neutral periodic cell, Ba₂Ca₆Ti₂Zr₆O₂₄. It has a cutoff of 600 eV, mostly the GW potentials, a correction for Pulay stress, and 8 k-points, moved a quarter of a step off Γ. Its cations' order is the one in that cell whose pair correlations are nearest to a random alloy's. The learned potential PET-MAD searched for distortions from 34 shaken starts, and PBEsol relaxed its lowest minimum. As the cell repeats, its remaining Ba and Ti atoms form endless rows of sites under 4 Å apart. Each functional relaxed the atoms and the lattice itself, and went on downhill wherever a vibration at Γ was unstable, alone or with a strain, whose stiffness was taken from the learned potential. So only distortions with this cell's period were tried. Force constants are by central differences: along all 117 directions in PBEsol, and along the soft and polar ones (19 in r²SCAN+rVV10 and 18 in the LDA) in the others, with PBEsol's between the rest. Optical permittivities and Born charges are by perturbation theory, which VASP doesn't have for meta-GGAs. So each permittivity that is labelled r²SCAN+rVV10 has that functional's structure and forces, but PBEsol's optical part and Born charges on that structure. For fields of 1 MV/cm, the atoms are relaxed at fixed strain under the field's forces on their zero-field Born charges, with the symmetry that the field leaves. Gaps are on a finer mesh through Γ. A hybrid's is for the r²SCAN+rVV10 structure, as PBEsol's gap there plus the hybrid's change from it on a coarse mesh. The dielectric-dependent hybrid is PBE0 with its share of exact exchange set to 1 over PBEsol's mean optical permittivity there.", "definitions": "Permittivities are relative and at fixed strain, for one domain with classical ions at 0 K, and have no part from moving walls, hopping defects or carriers. a, b and c are the conventional axes of the ideal perovskite structure, as this cell deforms them. Where it shears them, values along a, b and c are along the three perpendicular directions that lie nearest to them. A mean is a third of the trace. A numerical range is for every force constant being 0.1 eV/Å² stiffer or softer, and a permittivity is given as over a value where a direction that carries a dipole is too flat to resolve. The permittivity between two fields is the change in electric displacement over the change in field, each applied to the relaxed cell. An axis's soft mode is the lowest transverse vibration that gives at least a tenth of the ions' permittivity along it, or else the one that gives most. Where several give about a tenth, a slight change in the forces can change which that is. A negative frequency is an imaginary one. A polar distortion is one that allows a polarisation which the ions on their ideal sites wouldn't, and may be only a dopant's off-centring. Shifts are from the nearest ideal sites, less the anions' mean shift. Their polarisation has no part from the electrons, and includes that of the atoms that move around a dopant or vacancy, which isn't ferroelectricity. Space groups hold within 0.012 Å, and coordinations are Hoppe's effective ones. A cell's framework is the bonds of the cations on Ti's sites, up to 1.3 times each one's mean length. The cell counts as its phase while it keeps most of the ideal framework's bonds, gains few others, and keeps roughly its shape, so it may be tilted, distorted, or rebuilt around a dopant.", "known_errors": ["Against measurements, where the first method is judged by marks that were set beforehand. In these checks alone, a cell with any polar distortion counts as having a 1/ε of 0, since none of the measured crystals is ferroelectric.", "1/ε of zirconates, hafnates, scandates and like perovskites at room temperature, in r²SCAN+rVV10, PBEsol and the LDA: 22 values are off by a mean 10%, 13% and 11%, or with signs −2.5%, −8% and −2.3% (mark 20%). That passes.", "1/ε between undoped oxides or their axes, in r²SCAN+rVV10, PBEsol and the LDA: 20 changes are off by 23%, 24% and 26% of their mean size (mark 50%); the sign is right in 20, 20 and 20 of 20 (mark 80%). That passes. Scored again afterwards, with each polar cell's own permittivity: 20 changes are off by 24%, 26% and 26% of their mean size; the sign is right in 20, 19 and 20 of 20.", "1/ε with doping or alloying, in rutile, perovskites and MgO, where Al in rutile has only a sign, in r²SCAN+rVV10, PBEsol and the LDA: 7 changes are off by 132%, 122% and 136% of their mean size (mark 50%); the sign is right in 8, 5 and 7 of 10 (mark 80%). That misses. Scored again afterwards, with each polar cell's own permittivity: 7 changes are off by 62%, 72% and 63% of their mean size; the sign is right in 8, 6 and 7 of 10.", "The permittivity in a field has no check against measurements for such oxides.", "Undoped oxides' soft modes at room temperature, in r²SCAN+rVV10, PBEsol and the LDA: 11 values are off by a mean 17%, 27% and 15%, or with signs −14%, −27% and −9% (mark 15%). That misses.", "Undoped oxides' lattice constants at room temperature, in r²SCAN+rVV10, PBEsol and the LDA: 12 values are off by a mean 0.2%, 0.3% and 1.2%, or with signs −0.2%, −0.3% and −1.2% (mark 0.5%). That passes.", "Undoped oxides' optical permittivity, which for the first method is PBEsol's on its structure, in r²SCAN+rVV10, PBEsol and the LDA: 7 values are off by a mean 15%, 16% and 15%, or with signs 15%, 16% and 15% (mark 10%). That misses.", "Undoped oxides' gaps, mostly optical ones, in HSE06, the dielectric-dependent hybrid, r²SCAN+rVV10, PBEsol and the LDA: 18 values are off by a mean 8%, 6%, 29%, 42% and 40%, or with signs −2.6%, 3.0%, −29%, −42% and −40% (mark 10%); 11 changes are off by 38%, 20%, 38%, 48% and 43% of their mean size (mark 50%); the sign is right in 10, 11, 10, 9 and 10 of 11 (mark 80%). That passes.", "A ferroelectric cell's permittivity is that of one frozen domain. So a dopant or strain that makes it more polar can lower it here, and yet raise it at room temperature, by bringing the Curie point nearer. No such permittivity has a check against measurements.", "A finer k-mesh moved a soft mode's force constant by up to 0.1 eV/Å² in rutile, anatase and SrTiO₃, which is about 3% of a permittivity of 100, and 30% of one of 1,000. Equivalent axes can differ by as much. Four cases were repeated whole on finer meshes, which moved their gaps by under 1%.", "In the first 63 repeats in Quantum ESPRESSO, with other potentials, PBEsol's 1/ε differed by a median 3%. Soft crystals differed more: KTaO₃'s permittivity was about 330 here and 2,500 there, and BaO's 109 and 75.", "A doped cell is one arrangement, and not an average over them. So the arrangement, and the cell's shape, can decide the sign of a change, and of a trend with the share.", "The learned potential slightly favours polar forms. Of the first 135 cells that were searched again from another seed, two ended lower, by 1 and 4 meV per formula unit. "], "doubts": ["Some of these results are doubtful; see the notes after them."], "static_permittivity_along_a_b_c": {"r²SCAN+rVV10": [53.2, 31.7, 53.2], "PBEsol": [61.3, 34.2, 61.3]}, "principal_static_permittivities": {"r²SCAN+rVV10": [31.5, 49.7, 56.9], "PBEsol": [33.8, 56.5, 66.5]}, "optical_permittivity_along_a_b_c": {"PBEsol on the r²SCAN+rVV10 structure": [4.98, 4.89, 4.98], "PBEsol": [4.97, 4.89, 4.97]}, "along c (the most polarisable axis in PBEsol)": {"static_permittivity's_numerical_range": {"r²SCAN+rVV10": [50.0, 57.2], "PBEsol": [56.6, 67.5]}, "permittivity_between_fields_of_±1_MV_per_cm": {"r²SCAN+rVV10": 53.7, "PBEsol": 62.8}, "polarisation_gained_in_each_field_uC_per_cm2": {"r²SCAN+rVV10": [4.32, 5.0], "PBEsol": [4.93, 6.01]}, "energy_stored_in_each_field_J_per_cm3": {"r²SCAN+rVV10": [2.11, 2.58], "PBEsol": [2.4, 3.14]}}, "its_share_of_the_ions'_permittivity": {"r²SCAN+rVV10": [0.1, 0.14, 0.1], "PBEsol": [0.13, 0.16, 0.13]}, "the_cell's_lowest_and_highest_optical_vibration_per_cm": {"PBEsol": [64, 782]}, "gap_eV": {"r²SCAN+rVV10": 3.65, "PBEsol": 3.19, "HSE06": 4.81, "dielectric-dependent hybrid": 5.11}, "dielectric-dependent_hybrid's_share_of_exact_exchange": 0.202, "space_group": {"r²SCAN+rVV10": "Cc, with a polar distortion", "PBEsol": "Cc, with a polar distortion", "LDA": "Cc, with a polar distortion"}, "a_b_c_A": {"r²SCAN+rVV10": [4.006, 4.036, 4.006], "PBEsol": [3.995, 4.029, 3.995]}, "angles_deg": {"r²SCAN+rVV10": [90.2, 90.1, 89.8], "PBEsol": [90.2, 90.1, 89.8]}, "volume_per_formula_unit_A3": {"r²SCAN+rVV10": 64.76, "PBEsol": 64.3}, "mean_polar_shift_of_Ti_along_a_b_c_A": {"r²SCAN+rVV10": [-0.072, -0.201, 0.072], "PBEsol": [-0.071, -0.202, 0.071]}, "mean_angle_at_the_anions_that_join_octahedra_deg": {"r²SCAN+rVV10": 151.8, "PBEsol": 151.5}, "what_explains_them_in_r²SCAN+rVV10": {"by_element": {"Ba": {"mean_bond_A": 2.816, "shortest_bond_A": 2.585, "coordination": 9.8, "largest_shift_A": 0.07, "mean_PBEsol_born_charge_along_a_b_c_e": [2.67, 2.74, 2.67]}, "Ca": {"mean_bond_A": 2.467, "shortest_bond_A": 2.288, "coordination": 6.7, "largest_shift_A": 0.49, "mean_PBEsol_born_charge_along_a_b_c_e": [2.5, 2.49, 2.5]}, "Zr": {"mean_bond_A": 2.09, "shortest_bond_A": 2.034, "coordination": 5.9, "largest_shift_A": 0.13, "mean_PBEsol_born_charge_along_a_b_c_e": [5.93, 5.87, 5.93]}, "Ti": {"mean_bond_A": 1.932, "shortest_bond_A": 1.809, "coordination": 4.9, "largest_shift_A": 0.24, "mean_PBEsol_born_charge_along_a_b_c_e": [5.75, 5.15, 5.75]}, "O": {"largest_shift_A": 0.68, "mean_PBEsol_born_charge_along_a_b_c_e": [-2.81, -2.75, -2.81]}}, "framework's_bonds": {"ideal": 48, "lost": 0, "new": 0}, "valence_edge": {"over_the_mean_potential_at_the_oxygen_cores_eV": 121.59, "elements'_shares": {"O": 0.97}}, "conduction_edge": {"over_the_mean_potential_at_the_oxygen_cores_eV": 125.24, "elements'_shares": {"Ti": 0.64, "Zr": 0.24, "O": 0.07}}}, "changes": {"from": "perovskite BaTiO₃, stress-free", "1000 over the mean static permittivity": {"r²SCAN+rVV10": 1.2, "PBEsol": 1.2, "methods_agree_on_the_sign": "yes"}, "the permittivity between fields of ±1 MV/cm along the most polarisable axis": {"r²SCAN+rVV10": 0.3, "PBEsol": -3.6, "methods_agree_on_the_sign": "too close to tell"}, "the gap, in eV": {"r²SCAN+rVV10": 0.9, "PBEsol": 0.87, "HSE06": 0.94, "dielectric-dependent hybrid": 1.23, "methods_agree_on_the_sign": "yes"}}, "r²SCAN+rVV10_structure": {"cell_A": [[8.011, 0.013, -0.009], [0.013, 8.072, -0.013], [-0.009, -0.013, 8.011]], "fractional_positions": {"Ba": "0.9960 0.0143 0.0038; 0.9962 0.5143 0.0040", "Ca": "0.9900 0.9478 0.4968; 0.9873 0.4963 0.4932; 0.5068 0.9963 0.0127; 0.5073 0.9719 0.4930; 0.5032 0.4478 0.0100; 0.5070 0.4719 0.4927", "Zr": "0.2488 0.2471 0.2609; 0.2513 0.2460 0.7388; 0.2583 0.7459 0.2544; 0.2612 0.7460 0.7487; 0.7456 0.2459 0.7417; 0.7391 0.7471 0.7512", "Ti": "0.7492 0.2332 0.2656; 0.7344 0.7332 0.2508", "O": "0.2959 0.2058 0.9998; 0.9896 0.2815 0.2286; 0.2173 0.0009 0.3118; 0.2278 0.3355 0.4980; 0.9973 0.2953 0.7677; 0.1979 0.0005 0.6958; 0.2323 0.7953 0.0027; 0.9936 0.7197 0.2922; 0.2940 0.5005 0.2027; 0.3196 0.7080 0.5006; 0.0002 0.7058 0.7041; 0.3042 0.5005 0.8021; 0.7078 0.2197 0.0064; 0.5085 0.2234 0.2926; 0.7806 0.0133 0.2958; 0.7702 0.3129 0.4886; 0.4994 0.2080 0.6804; 0.7973 0.0005 0.7060; 0.7714 0.7815 0.0104; 0.5114 0.8129 0.2298; 0.7042 0.5133 0.2194; 0.7074 0.7234 0.4915; 0.5020 0.8355 0.7722; 0.6882 0.5009 0.7827"}}, "notes_on_the_results": {"doubts": ["In r²SCAN+rVV10, PBEsol and the LDA the cell is polar, so its permittivity may be a frozen ferroelectric's, and far from that at room temperature."]}, "run_times": ["a search with the learned potential PET-MAD, 3 runs (20 to 40 atoms): 64 to 153 s each on 16 vCPUs (AMD EPYC, Intel Xeon).", "PBEsol relaxation in VASP, 2 runs (40 atoms): 440 to 518 s each on 32 vCPUs (AMD EPYC, Intel Xeon).", "PBEsol forces on displaced atoms in VASP, 7 runs (40 atoms): 1,279 to 2,280 s each on 32 vCPUs (AMD EPYC, Intel Xeon).", "r²SCAN+rVV10 relaxation in VASP (40 atoms): 1,287 s on 32 vCPUs (AMD EPYC).", "PBEsol permittivity and Born charges by perturbation theory in VASP, 2 runs (40 atoms): 885 to 3,603 s each on 32 vCPUs (AMD EPYC, Intel Xeon).", "r²SCAN+rVV10 forces on displaced atoms in VASP, 6 runs (40 atoms): 891 to 1,803 s each on 32 vCPUs (AMD EPYC, Intel Xeon).", "r²SCAN+rVV10 relaxation under constant forces in VASP, 3 runs (40 atoms): 760 to 1,913 s each on 32 vCPUs (AMD EPYC).", "r²SCAN+rVV10 levels on a fine mesh in VASP (40 atoms): 1,006 s on 32 vCPUs (AMD EPYC).", "PBEsol relaxation under constant forces in VASP, 2 runs (40 atoms): 323 to 610 s each on 32 vCPUs (AMD EPYC).", "PBEsol levels on a fine mesh in VASP, 2 runs (40 atoms): 611 to 700 s each on 32 vCPUs (AMD EPYC).", "LDA relaxation in VASP (40 atoms): 355 s on 32 vCPUs (AMD EPYC).", "LDA forces on displaced atoms in VASP, 3 runs (40 atoms): 378 to 1,004 s each on 32 vCPUs (AMD EPYC, Intel Xeon).", "LDA permittivity and Born charges by perturbation theory in VASP (40 atoms): 1,199 s on 32 vCPUs (AMD EPYC).", "LDA relaxation under constant forces in VASP, 2 runs (40 atoms): 251 to 458 s each on 32 vCPUs (AMD EPYC).", "LDA levels on a fine mesh in VASP (40 atoms): 833 s on 32 vCPUs (AMD EPYC).", "HSE06 single point in VASP, 3 runs (20 to 40 atoms): 410 to 979 s each on 32 vCPUs (AMD EPYC).", "dielectric-dependent hybrid single point in VASP (40 atoms): 923 s on 32 vCPUs (Intel Xeon).", "PBEsol relaxation in VASP, 6 runs (20 atoms): 86 to 265 s each on 16 vCPUs (AMD EPYC, Intel Xeon).", "PBEsol forces on displaced atoms in VASP, 4 runs (20 atoms): 560 to 845 s each on 16 vCPUs (AMD EPYC).", "r²SCAN+rVV10 relaxation in VASP, 2 runs (20 atoms): 628 to 686 s each on 16 vCPUs (AMD EPYC).", "PBEsol permittivity and Born charges by perturbation theory in VASP, 2 runs (20 atoms): 764 to 1,120 s each on 16 vCPUs (AMD EPYC, Intel Xeon).", "r²SCAN+rVV10 forces on displaced atoms in VASP, 4 runs (20 atoms): 710 to 871 s each on 16 vCPUs (AMD EPYC).", "LDA relaxation in VASP, 2 runs (20 atoms): 154 to 174 s each on 16 vCPUs (AMD EPYC, Intel Xeon).", "LDA forces on displaced atoms in VASP, 2 runs (20 atoms): 442 to 547 s each on 16 vCPUs (AMD EPYC).", "PBEsol levels on a fine mesh in VASP, 2 runs (20 atoms): 126 to 291 s each on 16 vCPUs (AMD EPYC)."]}